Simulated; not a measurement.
{"formula": "InB3O6", "space_group": "C2", "property": "piezoelectric response", "method": {"name": "r²SCAN, from the Berry phases and stresses of strained cells, the Born charges and the vibrations at Γ, at 0 K", "program": "dft", "known_error": "In our tests of r²SCAN on three crystals like wurtzite, d₃₃ was 2 to 20% from the measured one, and a soft crystal's coefficients, or those whose electrons' and atoms' parts largely cancel, can be much further off."}, "notes": ["The coefficients are the independent ones of one domain, in Voigt's notation, with x along a and y in the plane of a and b. e is for a held strain, and d for a free crystal. Both change sign in the inverted crystal.", "The remaining notes are on the crystal's structure and ground state.", "The gap in r²SCAN is typically 20 to 30% too narrow, by our tests."], "caution": "Some of these results are doubtful; see the notes after them.", "structure": {"cell": {"a": 6.169, "b": 5.973, "c": 6.522, "beta": 93.1}, "sites": [["In", "2a", 0, 0, 0], ["B", "2b", 0, 0.9042, 0.5], ["B", "4c", 0.2184, 0.2054, 0.7054], ["O", "4c", 0.0514, 0.0472, 0.6829], ["O", "4c", 0.1851, 0.7701, 0.4622], ["O", "4c", 0.2475, 0.7648, 0.0918]], "relaxed_in": "r²SCAN", "starting_structure": "a calculated one, made by putting other elements into a structure from the Materials Project or the Crystallography Open Database and relaxing it with the learned potential PET-OMat"}, "values": {"largest_longitudinal_e_C_per_m2": 0.79, "largest_longitudinal_d_pC_per_N": null, "largest_shear_d_pC_per_N": null, "size_of_hydrostatic_d_pC_per_N": 10.8, "largest_longitudinal_g_mV_m_per_N": 417, "largest_thickness_coupling_k2_percent": 8.5, "largest_shear_thickness_coupling_k2_percent": 29.3, "largest_clamped_film_e31f_C_per_m2": 1.38, "largest_harvesting_figure_GPa": 31.7, "e_C_per_m2": {"e14": -0.4, "e16": -0.44, "e21": -0.34, "e22": -0.43, "e23": 0.13, "e25": -0.38, "e34": -0.01, "e36": -0.27}, "d_pC_per_N": null, "elastic_constants_GPa": {"C11": 124, "C12": 100, "C13": 85.3, "C22": 99.3, "C23": 73.5, "C33": 245, "C44": 6.3, "C55": 12.4, "C66": 74.5, "C15": -13.4, "C25": -13.5, "C35": -25.2, "C46": -4.2}}, "ground_state": {"method": "r²SCAN", "program": "dft", "energy_above_hull_meV_per_atom": 43, "magnetic_order": "none"}, "notes_on_the_results": {"notes": ["Strain coefficients, for a free crystal, as calculated but too unsure to count: d₁₄ = −69.4, d₁₆ = −9.7, d₂₁ = 5.4, d₂₂ = −14.7, d₂₃ = −1.5, d₂₅ = −44.2, d₃₄ = −4.7 and d₃₆ = −3.9 pC/N.", "The longitudinal e is largest in size along (x, y, z) = (0.66, 0.66, 0.36), at −0.79 C/m². Of that, +0.24 comes from the electrons with the atoms held, and −1.03 from the atoms' shifts.", "A plate's most nearly longitudinal thickness vibration has a coupling k² of up to 8.5%, with the plate's normal along (x, y, z) = (0.60, 0.60, 0.52). Along it, the static permittivity with the cell held is 5.4, and the stiffness against stretching is 128 GPa. A shear thickness vibration's k² is up to 29.3%, with the normal along (x, y, z) = (0.68, 0.73, 0.01). Its motion is along (x, y, z) = (0.05, 0.00, 1.00), with an e of 0.41 C/m² in size and a stiffness at zero field of 8.2 GPa. The static permittivity along that normal is 5.6.", "In a film that its substrate holds in the plane, the transverse coefficient e₃₁,f, which is the charge on its faces for a stretch in the plane, is up to 1.38 C/m² in size, with the film's normal along (x, y, z) = (0.66, 0.72, 0.22). With that normal, e₃₁,f is +1.38 C/m² for a stretch along (x, y, z) = (−0.23, −0.08, 0.97), against +0.49 for one across that. Of the +1.38, −0.50 comes from the electrons with the atoms held, and +1.88 from the atoms' shifts, to which the vibration at 148 cm⁻¹ (44% In, 43% O and 13% B, by kinetic energy) gives +1.42. The harvesting figure e₃₁,f²/ε is up to 31.7 GPa, with the normal along (x, y, z) = (0.65, 0.72, 0.24), where e₃₁,f is 1.37 C/m² in size and the film's relative permittivity is 6.7.", "The strain coefficients d are too unsure to count one by one, since together they would change by more than a quarter with C₁₁, C₂₂, … C₆₆ each 1 GPa stiffer and the vibrations stiffer by their likely error. Most of that change comes from the vibrations, the lowest of which is at 138 cm⁻¹. So stiffened, the largest longitudinal d would be 19.6 pC/N and the largest shear coefficient would be 45.2 pC/N. A plate's largest voltage coefficient g is less sensitive, and is 417 mV m/N in size, with the field along (x, y, z) = (0.49, 0.64, 0.60). The hydrostatic coefficient, which is the polarisation that an equal pressure on all sides gives, is less sensitive, and is 10.8 pC/N in size. The least principal strain coefficient for a field along the polar axis is too unsure to count as a result, since a small error in the forces would change it by more than a quarter.", "Those oversensitive figures came out as follows: the largest longitudinal d 28.1 pC/N, the largest shear coefficient 69.5 pC/N and the least principal strain coefficient −20.4 pC/N."]}, "run_times": {"this_property": ["r²SCAN DFPT Γ-point phonons, permittivity and Born charges with their ground state (10 atoms, 72 k-points, further k-points of its own for the field's response): 30 s on 4 vCPUs (Intel Xeon 6975P-C).", "r²SCAN single point with Berry-phase polarisation, 9 runs (10 atoms, 144 k-points): 15 to 23 s each on 4 vCPUs (Intel Xeon), summing to 2.8 min.", "Together these used 13 vCPU-minutes."]}}